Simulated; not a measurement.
{"formula": "LiFe(PO4)(OH)", "space_group": "P-1", "property": "altermagnetism and spin splitting", "method": {"name": "r²SCAN+U (U = 2.5 eV on Fe)", "program": "dft", "known_error": "Its classing of a given order agreed with a second analysis for all 137 antiferromagnets in our tests, so it is as sure as the calculated order and structure."}, "notes": ["The remaining notes are on the crystal's structure and ground state.", "In our tests on oxides, the gap in r²SCAN with a U missed measured ones by 0.5 eV on average, and was about as often too wide as too narrow.", "r²SCAN+U can choose the wrong magnetic order, or give one to a crystal that really has none."], "structure": {"cell": {"a": 5.111, "b": 5.358, "c": 7.305, "alpha": 106.32, "beta": 109.22, "gamma": 97.92}, "sites": [["Li", "2i", 0.2532, 0.6068, 0.1747], ["Fe", "1a", 0, 0, 0], ["Fe", "1b", 0, 0, 0.5], ["H", "2i", 0.3574, 0.0675, 0.3451], ["P", "2i", 0.3239, 0.6357, 0.77], ["O", "2i", 0.1131, 0.6543, 0.8815], ["O", "2i", 0.1611, 0.9537, 0.2775], ["O", "2i", 0.2665, 0.7856, 0.6164], ["O", "2i", 0.314, 0.34, 0.665], ["O", "2i", 0.3674, 0.2448, 0.0667]], "relaxed_in": "r²SCAN+U (U = 2.5 eV on Fe)", "starting_structure": "a measured one from the Crystallography Open Database"}, "values": {"is_altermagnet": false, "largest_spin_moment_within_a_sphere_μB": 4.08}, "ground_state": {"method": "r²SCAN+U", "program": "dft", "energy_above_hull_meV_per_atom": 0, "magnetic_order": "antiferromagnetic"}, "notes_on_the_results": {"notes": ["In the calculated order, spins are opposed in all of the Fe1–Fe2 pairs at 3.65 Å and in all of the Fe1–Fe1 pairs at 5.11 Å. An element's sites are numbered as they come in the structure. The real crystal's pattern can be another.", "It isn't an altermagnet, since a translation takes one spin's atoms to the other's, which makes the two spins' bands the same at every k-point. None of the orders that were searched is one."]}}